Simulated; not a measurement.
{"formula": "Ba2SbO4", "space_group": "I4/mmm", "property": "plasma frequency and Fermi velocity", "method": {"name": "r²SCAN", "program": "The DFT code and BoltzTraP2 26.3.1", "known_error": "In our tests on 28 metals, its plasma frequencies missed the measured ones by 13% in the median and were mostly too high, most of all in the magnets Fe and FeSn, at 1.7 and 2.6 times the measured."}, "notes": ["BoltzTraP2 interpolated the bands from 525 irreducible k-points. The sums over the Fermi surface are at 300 K, without spin–orbit coupling. The plasma frequency is Drude's, unscreened. All electrons are taken to have one mean free path λ, which isn't calculated. Correlations that make electrons heavier are left out."], "caution": "Some of these results are doubtful; see the notes after them.", "structure": {"cell": {"a": 4.235, "c": 13.453}, "sites": [["Ba", "4e", 0, 0, 0.3533], ["Sb", "2a", 0, 0, 0], ["O", "4c", 0, 0.5, 0], ["O", "4e", 0, 0, 0.1602]], "relaxed_in": "r²SCAN", "starting_structure": "a calculated one from the Alexandria database"}, "values": {"plasma_frequency_eV": 2.99, "rms_fermi_velocity_1e5_m_per_s": 7.98, "resistivity_times_mean_free_path_1e-16_ohm_m2": 43.7, "lowest_plasma_frequency_eV": 0.2, "highest_plasma_frequency_eV": 3.66, "resistivity_times_mean_free_path_along_best_axis_1e-16_ohm_m2": 29.2, "resistivity_times_mean_free_path_along_worst_axis_1e-16_ohm_m2": null}, "ground_state": {"method": "r²SCAN", "program": "dft", "energy_above_hull_meV_per_atom": 115, "magnetic_order": "none"}, "notes_on_the_results": {"notes": ["The plasma frequency is 3.66 eV in the ab plane and 0.20 along c, with a root mean square of 2.99. On their own k-mesh, these sums have 0.092 states per eV and atom at the Fermi level.", "The resistivity times λ is 29.2 × 10⁻¹⁶ Ω m² in the ab plane and 9800 along c, with a harmonic mean of 43.7. A product of over 999 isn't given as a value, since it is only rough, and the k-mesh's noise can make it far too low.", "A plasma frequency under 0.2 eV may be mostly the k-mesh's noise.", "The remaining notes are on the crystal's structure and ground state.", "By the formula's charges, its Sb has a partly filled s shell, so in the real crystal those ions may split into two valences and open a gap. In our tests BaBiO₃, SrBiO₃ and BiO₂ were metals with one Bi site, but had gaps in lower forms with two."]}, "run_times": {"this_property": ["r²SCAN single point with band energies, 2 runs (7 atoms, 400 k-points): 15 s (bands at 87 k-points) and 23 s (bands at 161 k-points) on 4 vCPUs (Intel Xeon).", "r²SCAN single point with band energies, 3 runs (7 atoms, 400 k-points): from 8 s (bands at 525 k-points) to 11 s (bands at 320 k-points) on 16 vCPUs (Intel Xeon), summing to 28 s.", "BoltzTraP2, band interpolation and Boltzmann transport, 3 runs (7 atoms, 1 band): from 3 s (87 irreducible k-points) to 4 s (161 irreducible k-points) on 4 vCPUs (AMD EPYC), summing to 10 s.", "Together these used 11 vCPU-minutes."]}}